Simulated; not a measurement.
{"step": "SiH2Cl* → SiH2* + Cl*", "face": "NiSi₂(111)", "about": "Part of a network of reactions for the thermal atomic layer deposition of NiSi2 on itself. The slab was cut from the crystal at rev-vdW-DF2's lattice (a = 5.437 Å), and is 10.9 Å thick, with its lowest 50% of atoms held and Si outermost. In rev-vdW-DF2 it had the lowest surface energy of 18 endings of 9 low-index faces that aren't polar, each in its smallest cell, at chemical potentials midway between those of the film's equilibria with its two neighbouring solids. In rev-vdW-DF2's tests of this slab with Cl, CO and an adatom, a finer k-mesh than the energies' moved an energy of adsorption by up to 0.02 eV (2.5%), a wider cell (where the site was the same) by 0.009 eV (1.1%), and more held layers by 0.01 eV (1.2%), where the percentages are of those energies' mean size.", "method": "Plane-wave PAW DFT in our DFT code. rev-vdW-DF2 made the structures and vibrations, from starts that learned potentials proposed, and r²SCAN+rVV10, optB88-vdW and RPBE are single points on those structures. optB88-vdW is close kin to rev-vdW-DF2, so their agreement shows little, and RPBE has no dispersion, so it binds large fragments too weakly. A star marks what is adsorbed. Each fragment is alone in its cell on a clean face, where a film that grows is crowded and rough. Energies are electronic, with no zero-point energy unless they say so. The slab is Ni36Si72, with its lowest 54 atoms held, in a cell of 1.15 nm² by 27.5 Å, with a dipole correction. Its k-mesh is 2×2 shifted for structures and 3×3 shifted for energies, which are extrapolated from a Gaussian smearing of 0.2 eV. Each energy had a search for lower electronic states. rev-vdW-DF2's also tested for a magnet, and the other methods have spin only where it found one. Wavenumbers are with the slab held still, so by the reduced mass the stretch of a bond to one of its atoms is too low, by up to about half where that atom is much the lighter. Reactants and products are each at their lowest found, and apart, from runs that aren't among those timed here. Atoms count as bonded within 1.22 times the sum of their covalent radii plus 0.1 Å, and hollows of different stacking aren't told apart.", "search": "The learned potential PET-MAD began 18 scans and 40 guesses with the bonds half made, and refined the lowest, which it also tried at 24 other places. Another learned potential climbed from 32 copies of the lowest tops. DFT tried 2 of the lowest paths, and a lower one may exist. Moves between sites and conformers are taken to be faster than the step. One calculator jumped between all these structures, which is the likely cause of any warning on its trajectory's energy.", "known_errors": ["Against 15 barriers of small molecules on Ru, Rh, Ir and NiAl, derived from measurements (three are those of functionals that match molecular beams, one of them RPBE), the mean absolute error was 0.41 eV (46% of the mean size) in rev-vdW-DF2, 0.50 (55%) in r²SCAN+rVV10, 0.35 (39%) in optB88-vdW and 0.16 (18%) in RPBE. On average rev-vdW-DF2 put the 7 from the gas 0.56 eV (77%) too low, the 5 splittings on the surface 0.29 eV (31%) too low and the 3 recombinations 0.28 eV (22%) too high. In rev-vdW-DF2, 29 differences between them of over 0.2 eV (0.87 on average) were 58% off, and 86% had the right sign. So rev-vdW-DF2 missed our pass mark (0.2 eV and 25%, with differences under 50% off and 85% right in sign). RPBE met it. Trends between faces are barely tested. No measured case had a halogen, a precursor or a large ligand, or was on Mo or a silicide.", "A random 162 steps were searched again on PET-MAD alone, about three times as hard and from another seed. In rev-vdW-DF2 its top was over 0.1 eV lower (about 14% of a typical barrier) in 24, and that much higher in 11. Only 10 of the lower ones were converged saddles that lead to the products, and those were at most 0.5 eV lower.", "As a test of the program alone, VASP made r²SCAN+rVV10 single points on the same structures for 1099 steps of smaller fragments without spin. Its barriers differed from our DFT code's by a mean 0.004 eV (0.6% of their mean size), and by at most 0.03."], "outcome": "The top is a saddle that was converged on DFT's forces, with a negative curvature along its mode. DFT relaxations from its two sides gave the structures before and after it. Those could stop at 0.05 eV/Å, so either may be a shelf and no true minimum.", "top_above_the_reactants_eV": {"rev-vdW-DF2": 0.62, "r²SCAN+rVV10": 0.75, "optB88-vdW": 0.71, "RPBE": 0.77, "range": "0.15 eV, 21% of their mean size (0.13 eV without RPBE)"}, "reaction_energy_eV": {"rev-vdW-DF2": -0.1, "r²SCAN+rVV10": -0.14, "optB88-vdW": -0.03, "RPBE": -0.01, "range": "0.13 eV, of values near zero (0.11 eV without RPBE)", "signs": "too near zero to tell"}, "rates": {"about": "By transition-state theory, at kT/h over the highest in free energy of the top and the two sides, with no tunnelling, diffusion or count of equivalent paths. Where two fragments meet, a constant is per site, and is to be multiplied by both coverages. The adsorbate's atoms vibrate harmonically on a rigid slab, with imaginary modes and those under 50 cm⁻¹ raised to that, which understates the entropy of what is loosely bound.", "°C": [200, 300, 400], "forward": {"rev-vdW-DF2_zero_point_change_to_the_top_eV": -0.02, "rev-vdW-DF2_prefactor_over_the_top_at_300_°C_per_s": "9.0e+11", "log10_rate_constant_per_s": {"rev-vdW-DF2": [5.5, 6.6, 7.4], "r²SCAN+rVV10": [4.1, 5.5, 6.5], "optB88-vdW": [4.6, 5.9, 6.8], "RPBE": [3.9, 5.3, 6.3], "range": [1.6, 1.3, 1.1], "range_without_RPBE": [1.4, 1.1, 0.9]}}, "backward": {"rev-vdW-DF2_zero_point_change_to_the_top_eV": 0.02, "rev-vdW-DF2_prefactor_over_the_top_at_300_°C_per_s": "2.1e+12", "log10_rate_constant_per_s": {"rev-vdW-DF2": [4.5, 5.8, 6.8], "r²SCAN+rVV10": [2.7, 4.3, 5.5], "optB88-vdW": [4.4, 5.7, 6.7], "RPBE": [3.8, 5.3, 6.3], "range": [1.8, 1.5, 1.3], "range_without_RPBE": [1.8, 1.5, 1.3]}}}, "in_rev-vdW-DF2": {"apart": {"SiH2Cl*": "Si to 1 Si", "Cl*": "Cl to 1 Si", "SiH2*": "Si to 1 Ni and 2 Si"}, "along_the_path": {"before": {"eV_against_the_top_on_the_structures_mesh": -0.12, "parting_Si1–Cl4_Å": 2.13, "bonded": "Si to 1 Ni and 1 Si"}, "top": {"eV_against_the_top_on_the_structures_mesh": 0.0, "parting_Si1–Cl4_Å": 2.27, "bonded": "Si to 1 Ni and 2 Si; Cl to 1 Si"}, "after": {"eV_against_the_top_on_the_structures_mesh": -0.65, "parting_Si1–Cl4_Å": 3.59, "bonded": "Si to 1 Ni and 2 Si; Cl to 1 Si"}}, "at_the_top": {"bonds_to_the_slab_Å": {"Si1–Ni(s)": [2.33], "Si1–Si(s)": [2.53, 2.82], "Cl4–Si(s)": [2.62]}, "own_bonds_Å": {"Si1–H2": 1.5, "Si1–H3": 1.49, "Si1–Cl4": 2.27}, "bader_charge_e": -0.07, "bader_charges_e": {"Si1": 1.85, "H2": -0.62, "H3": -0.62, "Cl4": -0.67}, "work_function_eV": {"clean": 4.74, "with_it": 4.9}, "d_band_centre_of_the_bonded_atoms_when_clean_eV": -2.67, "largest_move_of_a_slab_atom_Å": 0.14, "wavenumbers_cm-1": "77i 74 99 136 257 297 435 681 738 825 2093 2145", "structure_Å": "Si1 0.00 0.00 1.68; H2 1.23 0.73 2.14; H3 -1.17 0.19 2.59; Cl4 0.73 -2.01 2.46; Ni(s) -0.30 -0.43 -0.59; Si(s) 1.61 -1.61 0.02; Si(s) -0.36 1.90 0.05"}}, "run_times": ["a search for a fragment's poses with the learned potential PET-MAD (112 atoms): 252 s on 16 vCPUs (AMD EPYC).", "a search for a step's saddles with the learned potential PET-MAD (112 atoms): 1,699 s on 16 vCPUs (AMD EPYC).", "rev-vdW-DF2 search for a saddle and its ends in our DFT code, with the learned potential PET-MAD choosing the steps (112 atoms): 766 s on 16 vCPUs (AMD EPYC).", "rev-vdW-DF2 relaxation of a slab in our DFT code (108 atoms): 33 s on 16 vCPUs (AMD EPYC).", "rev-vdW-DF2 single point on a slab in our DFT code, with a search for lower electronic states, 3 runs (108 to 112 atoms): 26 to 307 s each on 16 vCPUs (AMD EPYC).", "r²SCAN+rVV10 single point on a slab in our DFT code, with a search for lower electronic states, 2 runs (108 to 112 atoms): 128 to 205 s each on 16 vCPUs (AMD EPYC).", "optB88-vdW single point on a slab in our DFT code, with a search for lower electronic states, 2 runs (108 to 112 atoms): 47 to 68 s each on 16 vCPUs (AMD EPYC).", "RPBE single point on a slab in our DFT code, with a search for lower electronic states, 2 runs (108 to 112 atoms): 45 to 69 s each on 16 vCPUs (AMD EPYC).", "searches for saddles and their ends with a learned potential, and not DFT (112 atoms): 20 s on one shared H100.", "rev-vdW-DF2 force constants of an adsorbate by finite differences in our DFT code (112 atoms): 334 s on 16 vCPUs (AMD EPYC)."]}